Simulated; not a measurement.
{"formula": "RuSi", "space_group": "C2/m", "property": "phonon spectrum", "method": {"name": "harmonic phonons by finite displacements in r²SCAN", "program": "The DFT code for the forces and phonopy 4.13 for the interpolation, with our own scripts for the force constants and sums", "known_error": "In our tests on crystals that r²SCAN makes metals without moments, the entropy at 298 K was typically 2% from the measured one and at worst 13% too low (13 crystals), the highest optical frequency at Γ, without any longitudinal shift, typically 4% and at worst 14% (14), and the zone's boundary wasn't tested."}, "notes": ["The force constants are from frozen waves at 24 distinct wavevectors, on a superlattice that is at least 11 Å across.", "The electrons are smeared by 0.15 eV, which weakens any anomaly that comes from the Fermi surface.", "The sums over the modes are given whether or not the crystal survives to each temperature, and leave out anharmonicity, thermal expansion and the electrons' part.", "The k-points can move a metal's low modes far: in our tests a denser mesh raised one by half in one metal, and made a large imaginary one real in another.", "An instability that the Fermi surface causes between the calculated wavevectors could be missed, as could a weak one to a uniform strain.", "The Debye temperature is that of a Debye spectrum with the same mean frequency, and can lie far from the usual one, which rests on the sound waves.", "The dispersion's lines are in the reciprocal axes of the conventional cell, and run from Γ up to the wave that doubles the primitive cell. A point with * is interpolated, which is least sure for the lowest branches, and can make a real mode imaginary.", "Wavevectors q are in the reciprocal axes of the conventional cell."], "values": {"has_imaginary_modes": false, "highest_frequency_cm-1": 425, "optical_frequencies_at_gamma_cm-1": [174, 187, 225, 227, 246, 258, 308, 368, 373], "frequencies_at_zone_boundary_cm-1": {"q = (1, 0, 1/2)": [104, 106, 116, 160, 231, 233, 245, 257, 285, 351, 398, 425], "q = (1, 0, 0)": [113, 138, 141, 141, 163, 205, 222, 250, 273, 284, 389, 392], "q = (0, 0, 1/2)": [116, 120, 142, 157, 179, 212, 255, 264, 302, 318, 391, 401], "q = (1/2, 1/2, 1/2)": [130, 151, 163, 183, 219, 231, 240, 282, 316, 318, 350, 375], "q = (1/2, 1/2, 0)": [131, 162, 187, 212, 227, 228, 284, 286, 330, 341, 380, 385]}, "dispersion_cm-1": {"(ζ, 0, 0)": {"ζ = 0": [0, 0, 0, 174, 187, 225, 227, 246, 258, 308, 368, 373], "ζ = 1/4*": [36, 42, 71, 171, 187, 223, 225, 247, 257, 306, 367, 377], "ζ = 1/2": [69, 78, 125, 162, 185, 216, 224, 248, 256, 299, 373, 384], "ζ = 3/4*": [97, 110, 150, 151, 173, 208, 222, 249, 264, 291, 383, 391], "ζ = 1": [113, 138, 141, 141, 163, 205, 222, 250, 273, 284, 389, 392]}, "(0, ζ, 0)": {"ζ = 0": [0, 0, 0, 174, 187, 225, 227, 246, 258, 308, 368, 373], "ζ = 1/4*": [84, 107, 169, 193, 219, 234, 261, 282, 291, 316, 359, 371], "ζ = 1/2": [133, 162, 178, 212, 213, 246, 273, 294, 327, 347, 362, 393], "ζ = 3/4*": [151, 154, 168, 186, 188, 246, 257, 272, 299, 315, 380, 393], "ζ = 1": [113, 138, 141, 141, 163, 205, 222, 250, 273, 284, 389, 392]}, "(0, 0, ζ)": {"ζ = 0": [0, 0, 0, 174, 187, 225, 227, 246, 258, 308, 368, 373], "ζ = 1/8*": [35, 42, 69, 172, 186, 228, 231, 249, 265, 310, 370, 374], "ζ = 1/4": [70, 79, 124, 164, 179, 233, 241, 257, 277, 317, 376, 383], "ζ = 3/8*": [100, 107, 152, 153, 175, 222, 251, 262, 292, 321, 386, 395], "ζ = 1/2": [116, 120, 142, 157, 179, 212, 255, 264, 302, 318, 391, 401]}}, "density_of_states": {"bin_width_cm-1": 25, "percent_of_modes": [0, 0, 1, 2, 5, 8, 8, 9, 9, 11, 9, 9, 8, 4, 8, 8, 1]}, "mean_frequency_cm-1": 245, "mean_frequency_by_element_cm-1": {"Ru": 188, "Si": 301}, "debye_temperature_of_the_mean_frequency_K": 469, "widest_gap_cm-1": 0, "zero_point_energy_meV_per_atom": 45.5, "vibrational_free_energy_meV_per_atom": {"50 K": 45, "100 K": 44, "200 K": 33, "298 K": 12, "600 K": -92, "1000 K": -288}, "vibrational_entropy_J_per_K_mol_atoms": {"50 K": 1.0, "100 K": 5.4, "200 K": 15.9, "298 K": 24.2, "600 K": 40.5, "1000 K": 53.0}, "isochoric_heat_capacity_J_per_K_mol_atoms": {"50 K": 2.9, "100 K": 10.6, "200 K": 19.1, "298 K": 22.0, "600 K": 24.2, "1000 K": 24.7}, "isochoric_specific_heat_at_298_K_J_per_g_K": 0.341, "mean_on_site_force_constant_N_per_m": {"Ru": 236, "Si": 157}, "rms_displacement_along_one_axis_at_298_K_Å": {"Ru": 0.057, "Si": 0.066}, "rms_displacement_along_one_axis_at_0_K_Å": {"Ru": 0.032, "Si": 0.047}, "rms_displacement_by_axis_at_298_K_Å": {"Ru": {"a": 0.06, "b": 0.053, "c": 0.059}, "Si": {"a": 0.062, "b": 0.07, "c": 0.066}}}, "structure": {"cell": {"a": 8.761, "b": 2.862, "c": 4.217, "beta": 106.31}, "sites": [["Ru", "4i", 0.1184, 0, 0.2984], ["Si", "4i", 0.3755, 0, 0.1868]], "relaxed_in": "r²SCAN", "starting_structure": "a calculated one from the Alexandria database"}, "ground_state": {"method": "r²SCAN", "program": "dft", "energy_above_hull_meV_per_atom": 98, "magnetic_order": "none"}, "notes_on_the_results": {"notes": ["The zone's boundary is listed only where a wave doubles the cell. The softest mode there has 96% of its kinetic energy on Ru. Ru moves furthest.", "The spectrum has no gap wider than 6 cm⁻¹.", "The remaining notes are on the crystal's structure and ground state.", "The crystal lies 98 meV per atom above another structure of this formula, one from the Materials Project in space group P2_13."]}, "run_times": {"this_property": ["r²SCAN single point (4 atoms, 3,200 k-points): 36 s on 4 vCPUs (Intel Xeon).", "r²SCAN single point, 132 runs: from 17 s (4 atoms, 3,200 k-points) to 3.8 min (16 atoms, 800 k-points) on 16 vCPUs (Intel Xeon), summing to 2.5 h.", "phonopy, phonon spectrum and thermal properties from given force constants (4 atoms): 1 s on 4 vCPUs (AMD EPYC).", "phonopy, phonon density of states from given force constants (4 atoms): 1 s on 4 vCPUs (AMD EPYC).", "phonopy, phonon dispersion from given force constants (4 atoms): 1 s on 4 vCPUs (AMD EPYC).", "Together these used 40 vCPU-hours."]}}